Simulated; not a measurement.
{"formula": "P2O5", "space_group": "Fdd2", "property": "lattice thermal conductivity", "of": {"temperature_K": 600}, "method": {"name": "the phonons' Boltzmann equation with three-phonon, four-phonon and isotope scattering, and wave-like tunnelling between branches, on forces from r²SCAN", "program": "The DFT code, and phono3py 4.13, with our own scripts for the force constants, the four-phonon rates and the isotopes' scattering", "known_error": "In our test of r²SCAN near 300 K on 44 crystals that are bonded in three dimensions, it lay typically 13% above single crystals' measured values and 50% above polycrystals', and one in ten was off by a factor of 2. Our first tests had four-phonon rates from the quartic constants alone. With this record's method, on r²SCAN's or r²SCAN+rVV10's forces from the DFT code, 68 crystals' conductivities near 300 K lay a median of 12% above their measured values, and missed them by a factor of 1.3 on average. Most of those have no molecular ion."}, "notes": ["The conductivity is a mean over directions, for the perfect lattice as it is at 0 K, whether or not that survives to this temperature.", "The force constants were fitted to the forces in 100 randomly displaced supercells, with Born charges found by perturbation theory with r²SCAN.", "The strongest bonds set the cubic forces' share, which says little of a loosely held atom.", "The carriers' medians are weighted by the heat that each mode carries, and that of the free path needn't be the product of the other two. These medians follow whichever modes still carry the heat, so more scattering can raise them.", "The carriers' speed along a direction is only its part that way, and the figures that name no direction are of the mean.", "Branches are counted from the lowest at each wavevector.", "The phonons' mesh has 540 wavevectors, and a listed mode's share of the heat is that of all its equivalent wavevectors together. The modes nearest Γ also stand for the longer waves that the mesh misses, so their shares, and those of the lowest frequencies, depend on the mesh.", "Tunnelling between branches is in the conductivity, and is left out of the shares of the heat and of the medians.", "An element's sites are numbered in the order in which the structure lists them.", "Wavevectors q are in the reciprocal axes of the conventional cell.", "The remaining notes are on the crystal's structure and ground state.", "A real form can lie above another if it is made at high pressure or temperature. DFT can also misrank two forms, as r²SCAN puts rutile above anatase, and hcp Co above bcc.", "The gap in r²SCAN is typically 20 to 30% too narrow, by our tests."], "values": {"conductivity_W_per_m_K": 2.8, "conductivity_by_axis_W_per_m_K": {"a": 3.8, "b": 2.8, "c": 1.9}, "isotopically_pure_conductivity_W_per_m_K": 2.8, "conductivity_in_100_nm_grains_W_per_m_K": 2.6, "conductivity_by_axis_within_one_100_nm_grain_W_per_m_K": {"a": 3.5, "b": 2.5, "c": 1.7}, "frequency_below_which_heat_is_carried_in_100_nm_grains_cm-1": {"50%": 170, "90%": 537}, "percent_of_heat_by_the_lowest_three_branches_in_100_nm_grains": 39, "lattice_thermal_diffusivity_mm2_per_s": 1.0, "isochoric_heat_capacity_MJ_per_m3_K": 2.7, "heat_carriers": {"median_free_path_nm": null, "median_speed_km_per_s": 2.6, "median_lifetime_ps": null, "percent_of_heat_capacity_that_carries_half_the_heat": null}, "heat_carriers_along_the_best_direction": {"median_speed_km_per_s": 2.4, "median_lifetime_ps": null, "percent_of_heat_capacity_that_carries_half_the_heat": null}, "heat_carriers_along_the_worst_direction": {"median_speed_km_per_s": 1.9, "median_lifetime_ps": null, "percent_of_heat_capacity_that_carries_half_the_heat": null}, "frequency_below_which_heat_is_carried_cm-1": {"50%": 140, "90%": 496}, "percent_of_heat_by_frequency_cm-1": {"0 to 100": 45, "100 to 200": 16, "200 to 300": 12, "300 to 400": 9, "400 to 500": 8, "500 to 600": 2, "600 to 700": 0, "700 to 800": 3, "over 800": 5}, "percent_of_heat_by_branch": {"1": 16, "2": 15, "3": 13, "4": 2, "5": 2, "6": 2, "7 to 42": 49}, "modes_that_carry_the_most_heat": [{"branch": 3, "at": "q = (0, 1/3, 1/9)", "equivalent_wavevectors": 4, "frequency_cm-1": 53, "speed_km_per_s": 6.3, "lifetime_ps": null, "percent_of_heat": null}, {"branch": 3, "at": "q = (0, 1/3, 0)", "equivalent_wavevectors": 2, "frequency_cm-1": 50, "speed_km_per_s": 6.5, "lifetime_ps": null, "percent_of_heat": null}, {"branch": 2, "at": "q = (1/5, 1/3, 0)", "equivalent_wavevectors": 4, "frequency_cm-1": 41, "speed_km_per_s": 3.4, "lifetime_ps": null, "percent_of_heat": null}, {"branch": 2, "at": "q = (0, 0, 1/9)", "equivalent_wavevectors": 2, "frequency_cm-1": 26, "speed_km_per_s": 3.6, "lifetime_ps": null, "percent_of_heat": null}, {"branch": 1, "at": "q = (1/5, 1/3, 1/9)", "equivalent_wavevectors": 8, "frequency_cm-1": 31, "speed_km_per_s": 2.7, "lifetime_ps": null, "percent_of_heat": null}, {"branch": 1, "at": "q = (1/5, 0, 1/9)", "equivalent_wavevectors": 4, "frequency_cm-1": 28, "speed_km_per_s": 3.3, "lifetime_ps": null, "percent_of_heat": null}, {"branch": 2, "at": "q = (1/5, 1/3, 1/9)", "equivalent_wavevectors": 8, "frequency_cm-1": 47, "speed_km_per_s": 3.0, "lifetime_ps": null, "percent_of_heat": null}, {"branch": 1, "at": "q = (0, 1/3, 1/9)", "equivalent_wavevectors": 4, "frequency_cm-1": 28, "speed_km_per_s": 3.0, "lifetime_ps": null, "percent_of_heat": null}], "heat_capacity_weighted_anharmonic_linewidth_percent_of_frequency": 2.6, "cubic_forces_at_classical_thermal_displacements_percent_of_harmonic": 19, "four_phonon_percent_of_heat_carrying_phonons_scattering": 11, "tunnelling_percent_of_conductivity": 21}, "structure": {"cell": {"a": 8.137, "b": 16.367, "c": 5.321}, "sites": [["P", "16b", 0.0802, 0.0753, 0], ["O", "8a", 0, 0, 0.1431], ["O", "16b", 0.071, 0.3637, 0.4746], ["O", "16b", 0.0842, 0.3062, 0.0188]], "relaxed_in": "r²SCAN", "starting_structure": "a calculated one from the Materials Project"}, "ground_state": {"method": "r²SCAN", "program": "dft", "energy_above_hull_meV_per_atom": 7, "magnetic_order": "none"}, "notes_on_the_results": {"notes": ["The isotopes' scattering is by Tamura's formula, with each atom's density of modes from our own sum over 23,809 wavevectors, in place of phono3py's widths.", "The four-phonon rates are our own sum of the golden rule. Beside the quartic constants, their amplitude has the cubic ones in second order, which cancel much of the quartic term where stiff bonds swing.", "Resonances, which the three-phonon rates already count, are subtracted from the four-phonon ones, and a rate that then falls below zero is set to zero.", "The conductivity along b may not be converged, since the mesh of phonons has no more wavevectors along b than the coarser one that checks it.", "In a piezoelectric crystal single modes' lifetimes are sensitive to the dynamical quadrupoles, which are left out. So the listed modes have no lifetimes or shares of the heat, and only the speed is given for the carriers.", "The conductivity would be 11% higher without four-phonon scattering, and 1% higher in the relaxation-time approximation.", "Our own correction for the longest sound waves, which phono3py's mesh samples poorly, gives 7% of the conductivity.", "The grains' walls are taken to scatter every phonon. The conductivity in grains includes 0.60 W/(m K) of tunnelling, which was calculated again with the walls' scattering added to the modes' widths. The values by axis within one grain include tunnelling.", "Tunnelling isn't calculated again for the mean values without four-phonon scattering and with one isotope of each element, but is held at 0.60 W/(m K).", "By the fitted force constants, the lowest optical mode at Γ is 86 cm⁻¹, with 66% of its kinetic energy on O (33% on O2 and 33% on O3) and 34% on P; and the lowest mode of the waves that double the cell, at the zone-boundary point q = (0, 1, 0), is 41 cm⁻¹, with 60% of its kinetic energy on O (30% on O3 and 20% on O2) and 40% on P. A mode can be low because its atoms are heavy, so these shares needn't show which atom is held most loosely.", "A separate calculation of its harmonic spectrum, by frozen waves, found no imaginary mode at its own wavevectors.", "The remaining notes are on the crystal's structure and ground state.", "The crystal's relaxation began in space group P1 with 14 atoms in the primitive cell, and ended within 0.03 Å of the higher symmetry of space group Fdd2.", "The crystal lies 7 meV per atom above another structure of this formula, a measured one (COD 2003536) in space group Pnma, whose strongest bonds, judged by their lengths, form layers."]}, "run_times": {"this_property": ["Drawing of randomly displaced supercells: 2 s on 4 vCPUs (AMD EPYC).", "r²SCAN single point, 48 runs: from 15 s (42 atoms, 6 k-points) to 46 s (42 atoms, 12 k-points) on 4 vCPUs (Intel Xeon), summing to 25 min.", "r²SCAN single point, 56 runs: from 6 s (56 atoms, 2×2×2 k-mesh) to 24 s (70 atoms, 6 k-points) on 16 vCPUs, summing to 11 min.", "r²SCAN DFPT permittivity and Born charges with their ground state (14 atoms, 48 k-points, further k-points of its own for the field's response): 21 s on 16 vCPUs (Intel Xeon).", "phono3py and our own script, phonon Boltzmann transport with three-phonon scattering and randomly sampled four-phonon processes, after a fit of force constants to given forces (14 atoms, 540 three-phonon q-points): 12 min on 16 vCPUs (AMD EPYC).", "Together these used 7.8 vCPU-hours."]}}